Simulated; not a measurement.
{"material": "amorphous Zn₆₆Al₃₄ oxide", "family": "amorphous oxide semiconductors", "design": {"base": "Zn", "second": "Al", "second_percent": 34, "third": null, "third_percent": 0, "fourth": null, "fourth_percent": 0}, "nominal_atomic_percent": {"Al": 15.67, "O": 53.92, "Zn": 30.41}, "method": "One cell of this glass, which learned potentials quenched from the melt and DFT then relaxed. One cell's values scatter about the glass's. Springs kept the hot anions from pairing. So fast a quench leaves more disorder than a real glass has, and the composition may really crystallise or unmix. VASP then calculated the cells in r²SCAN+rVV10 at one k-point, without spin. A cell counts as relaxed if no force is over 0.15 eV/Å. A learned potential proposes how the ions follow a strain or a field, and directions in which it slides are pinned. That can leave one cell's modulus a fifth too high. The moduli are Voigt's averages, an upper bound. Neighbours are counted within 1.32 times the cation's usual distance to its three nearest anions, and their means are over the cations. The mean bond length averages each kind of bond's median. The formation energy is from the elements' crystals and molecules, whose runs had their own cutoff and k-meshes, with no correction. The electrons' responses are plain r²SCAN's. The spectrum is of independent electrons on a finer mesh, with the empty bands raised by HSE06's shift. Tauc's line is fitted where α is 30,000 to 200,000 per cm, and no gap is given where it ends well below the cells' lowest transitions. The index is at 633 nm, from ε∞ in a finite field, with that spectrum's dispersion.", "check_against_measurements": {"summary": "Against measurements on dense films and bulk glasses of oxides and oxynitrides, this method's mean error, and its root-mean-square error in a change, were: density 1% low and 5% (45 cases); Young's modulus 18% low and 21% (29 cases); index 1% high and 3% (34 cases); dielectric constant κ 3% low and 37% (76 cases); Tauc gap 13% low and 23% (31 cases, and 1 with no value). Over amorphous materials of all sorts, they were 1% high and 2% for 50 bond lengths, and 1% high and 13% for 53 coordination numbers. No formation energy or thermal conductivity was compared.", "properties": {"density": {"bar": "met", "least_change_taken_as_resolved": "12%"}, "Young's modulus": {"bar": "missed, with an error in a change of 21% (23% among films), against a bar of 11% and 64% for predicting no change", "least_change_taken_as_resolved": "26%"}, "refractive index": {"bar": "missed, with an error in a change of 4.1% among films, against a bar of 3.5% and 19% for predicting no change", "least_change_taken_as_resolved": "7%"}, "dielectric constant κ": {"bar": "missed, with an error in a change of 37% (45% among films), against a bar of 15% and 90% for predicting no change", "least_change_taken_as_resolved": "57%"}, "mean bond length": {"bar": "missed, with an error in a change of 2.7% among films, against a bar of 2% and 22% for predicting no change", "least_change_taken_as_resolved": "4%"}, "mean coordination number": {"bar": "missed, with an error in a change of 13% (15% among films), against a bar of 10% and 69% for predicting no change", "least_change_taken_as_resolved": "17%"}}}, "atoms_in_the_cell": {"Al": 16, "O": 55, "Zn": 31}, "density_g_per_cm3": 4.309, "youngs_modulus_gpa": 74.512, "mean_coordination": 3.936, "mean_bond_length_angstrom": 1.9, "formation_energy_ev_per_atom": -2.159, "bulk_modulus_gpa": 47.79, "shear_modulus_gpa": 30.042, "failures": [], "structure_from_the_learned_potential": {"cubic_cell_side_angstrom": 10.962, "positions_angstrom": {"Al": [[10.902, 10.773, 10.554], [5.322, 4.884, 2.442], [4.489, 3.286, 10.862], [10.32, 10.238, 4.12], [7.265, 3.372, 4.603], [5.914, 0.36, 10.403], [6.478, 10.535, 7.667], [5.05, 8.591, 9.269], [9.351, 8.838, 1.279], [9.7, 1.974, 5.902], [7.474, 3.609, 1.46], [4.956, 1.006, 5.371], [3.102, 7.239, 6.947], [6.115, 7.935, 1.365], [2.065, 4.777, 0.928], [9.099, 4.455, 9.912]], "O": [[2.822, 3.248, 0.517], [10.959, 8.664, 4.987], [7.751, 8.372, 1.828], [3.429, 1.883, 5.548], [8.495, 4.727, 0.574], [1.844, 2.773, 3.358], [1.602, 4.142, 8.325], [4.858, 1.715, 10.355], [5.411, 7.634, 10.717], [8.762, 10.855, 3.409], [3.616, 5.5, 1.674], [6.147, 6.375, 2.15], [4.513, 4.586, 9.688], [1.375, 7.262, 7.535], [10.209, 7.458, 0.645], [4.813, 8.626, 2.408], [9.048, 3.093, 4.688], [3.859, 5.677, 6.718], [10.518, 0.391, 8.927], [3.034, 0.111, 1.481], [9.931, 2.896, 9.811], [8.947, 7.381, 6.815], [6.393, 1.88, 4.835], [0.527, 1.134, 0.635], [0.442, 2.348, 6.262], [5.091, 10.645, 4.201], [2.044, 6.154, 10.665], [8.594, 2.155, 7.235], [1.2, 9.488, 10.358], [1.742, 7.932, 2.307], [0.295, 5.501, 5.45], [7.411, 10.226, 6.232], [9.344, 10.263, 0.259], [7.676, 4.744, 8.906], [1.192, 10.782, 4.014], [3.348, 8.164, 5.452], [6.383, 7.381, 4.918], [8.472, 2.201, 1.345], [10.029, 0.263, 5.63], [2.313, 1.334, 9.044], [0.381, 4.399, 1.296], [10.555, 9.364, 2.501], [5.041, 0.404, 7.035], [6.285, 8.801, 8.076], [10.1, 5.716, 9.257], [7.118, 0.417, 9.112], [5.701, 3.71, 1.117], [1.898, 10.221, 7.076], [9.49, 6.296, 3.288], [6.343, 10.885, 1.078], [7.093, 4.181, 3.083], [6.863, 4.479, 5.898], [3.621, 7.911, 8.526], [4.662, 10.18, 9.844], [4.621, 4.705, 4.043]], "Zn": [[3.181, 0.439, 10.485], [1.87, 9.38, 5.269], [0.783, 2.43, 9.165], [10.767, 7.224, 6.293], [0.136, 10.954, 7.188], [8.183, 0.328, 1.612], [3.48, 4.511, 8.156], [7.38, 0.154, 4.589], [3.203, 0.766, 7.501], [8.569, 6.251, 8.153], [7.37, 8.301, 6.374], [0.973, 5.929, 8.994], [1.1, 7.782, 0.371], [4.797, 10.645, 2.23], [4.993, 8.713, 4.498], [7.617, 6.895, 3.381], [9.925, 5.74, 1.385], [1.585, 9.97, 2.225], [7.479, 3.64, 7.437], [0.873, 4.181, 6.58], [5.423, 5.708, 5.539], [9.904, 4.763, 4.366], [0.065, 7.57, 3.331], [4.094, 6.228, 10.583], [10.309, 2.68, 0.894], [8.82, 1.327, 8.985], [3.327, 3.45, 4.242], [2.042, 1.848, 1.704], [1.907, 9.006, 8.634], [1.544, 1.536, 4.821], [3.482, 7.266, 2.422]]}}, "structure_relaxed_by_dft": {"cubic_cell_side_angstrom": 10.876, "positions_angstrom": {"Al": [[10.847, 10.701, 10.492], [5.231, 4.88, 2.443], [4.441, 3.241, 10.848], [10.263, 10.163, 4.066], [7.29, 3.447, 4.59], [5.837, 0.297, 10.319], [6.483, 10.471, 7.573], [5.017, 8.516, 9.156], [9.299, 8.751, 1.231], [9.627, 1.973, 5.913], [7.413, 3.629, 1.479], [4.936, 1.122, 5.322], [3.045, 7.118, 6.875], [6.073, 7.963, 1.373], [2.026, 4.744, 0.935], [8.937, 4.391, 9.762]], "O": [[2.788, 3.2, 0.605], [10.868, 8.623, 4.975], [7.736, 8.272, 1.835], [3.384, 1.94, 5.528], [8.382, 4.722, 0.515], [1.623, 2.838, 3.472], [1.566, 4.16, 8.267], [4.85, 1.69, 10.329], [5.37, 7.63, 10.641], [8.716, 10.786, 3.366], [3.542, 5.454, 1.704], [6.014, 6.379, 2.126], [4.481, 4.537, 9.676], [1.331, 7.224, 7.485], [10.149, 7.421, 0.487], [4.762, 8.616, 2.43], [9.06, 3.114, 4.688], [3.763, 5.537, 6.646], [10.485, 0.382, 8.856], [3.009, 0.185, 1.52], [9.813, 2.849, 9.72], [8.82, 7.089, 6.517], [6.381, 1.963, 4.761], [0.502, 1.099, 0.724], [0.418, 2.379, 6.415], [5.098, 10.628, 4.207], [2.011, 6.096, 10.575], [8.435, 1.999, 7.173], [1.281, 9.464, 10.318], [1.76, 7.86, 2.328], [0.521, 5.509, 5.224], [7.436, 10.16, 6.154], [9.269, 10.185, 0.223], [7.47, 4.566, 8.803], [1.227, 10.711, 3.978], [3.333, 8.048, 5.387], [6.322, 7.304, 4.867], [8.373, 2.201, 1.355], [10.04, 0.302, 5.56], [2.317, 1.41, 8.981], [0.346, 4.376, 1.323], [10.497, 9.268, 2.457], [5.095, 0.53, 6.981], [6.24, 8.74, 7.953], [9.898, 5.603, 8.974], [7.074, 0.362, 9.07], [5.639, 3.65, 1.207], [1.968, 10.15, 7.031], [9.474, 6.209, 3.217], [6.29, 10.643, 1.048], [7.132, 4.301, 3.09], [6.838, 4.474, 5.935], [3.608, 7.759, 8.452], [4.553, 10.107, 9.687], [4.59, 4.636, 4.043]], "Zn": [[3.092, 0.47, 10.44], [1.885, 9.301, 5.226], [0.712, 2.421, 8.867], [10.68, 7.127, 6.227], [0.175, 10.81, 7.128], [8.116, 0.318, 1.573], [3.452, 4.414, 8.148], [7.303, 0.194, 4.513], [3.256, 0.792, 7.498], [8.311, 5.944, 7.805], [7.37, 8.247, 6.266], [0.863, 5.901, 8.962], [1.152, 7.74, 0.412], [4.75, 10.608, 2.249], [4.991, 8.681, 4.486], [7.566, 6.72, 3.346], [9.812, 5.75, 1.296], [1.594, 9.892, 2.195], [7.191, 3.362, 7.411], [0.953, 4.242, 6.481], [5.372, 5.672, 5.529], [10.098, 4.628, 4.143], [0.101, 7.477, 3.357], [4.069, 6.213, 10.507], [10.218, 2.662, 0.869], [8.755, 1.273, 8.973], [3.151, 3.551, 4.261], [1.958, 1.868, 1.833], [1.95, 8.934, 8.587], [1.494, 1.511, 4.908], [3.5, 7.196, 2.516]]}}, "run_times": ["melt and quench on the learned potential PET-MAD-S 1.6 (with VASP's single points, to correct its pressure), 6 runs (102 atoms): 3,200 to 4,021 s each on 16 vCPUs (AMD EPYC).", "r²SCAN+rVV10 relaxation in VASP, 6 runs (102 atoms): 488 to 2,297 s each on 16 vCPUs (AMD EPYC, Intel Xeon).", "r²SCAN response to a field in VASP, 4 runs (102 atoms): 940 to 2,223 s each on 16 vCPUs (AMD EPYC, Intel Xeon).", "r²SCAN+rVV10 force constants in VASP, 4 runs (102 atoms): 1,220 to 1,595 s each on 16 vCPUs (AMD EPYC, Intel Xeon).", "r²SCAN+rVV10 elastic constants in VASP, 6 runs (102 atoms): 1,533 to 2,705 s each on 16 vCPUs (AMD EPYC).", "HSE06 levels in VASP, 4 runs (102 atoms): 172 to 358 s each on 16 vCPUs (AMD EPYC, Intel Xeon).", "r²SCAN optical spectrum in VASP, 4 runs (102 atoms): 875 to 1,266 s each on 16 vCPUs (AMD EPYC, Intel Xeon)."]}